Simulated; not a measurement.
{"formula": "Y3Fe", "space_group": "Pnma", "property": "relaxed structure and formation energy", "method": {"name": "r²SCAN", "program": "dft", "known_error": "On magnetic metals in our tests, it missed measured formation enthalpies by 0.08 eV per atom and volumes by 2% on average. Its competing phases and elements may have used any of our builds. Put on one zero, their energies agreed within 0.13 meV per atom in nine of ten, but about one magnetic run in fifty ended in another state."}, "notes": ["A learned potential took the relaxation's first steps, and DFT finished it. No distortion of lower symmetry was looked for, except any that an order of spins or orbitals brings, so the crystal may be unstable against one.", "The hull is built from a list of measured and predicted phases of these elements, in the same method. Most of those were relaxed by a learned potential and then loosely by DFT, which in a few left the potential's cell as it was.", "In our tests the cohesive energies of 22 transition metals missed by 0.4 eV per atom on average, and a compound carries its elements' errors in proportion.", "The states at the Fermi level are averaged over about 0.1 eV.", "A label such as Y1 counts that element's sites, in the structure's order.", "The formation energy is relative to hcp Y (ferromagnetic in r²SCAN, unlike the real metal; the moments lower that metal by about 40 meV per Y atom) and ferromagnetic bcc Fe.", "Our list of phases has no other structure of this formula, so none was compared.", "r²SCAN puts the magnetic metals Cr, Fe and Co too low in energy beside many of their compounds, so one that has been made can seem unstable, most of all where that element is among its competing phases. In our tests, the formation energies of CoSb, Co₂P, Zr₂Co, HfCo₂, FeGe, FeSi and Cr₃Si lay about 0.1 to 0.2 eV per atom above measured ones, but those of Pt's alloys with Cr or Fe (CrPt₃, FePt, FePt₃ and Fe₃Pt) lay about as far below.", "r²SCAN can give a metal moments that are too large, or that the real one lacks, and can choose the wrong order."], "structure": {"cell": {"a": 7.265, "b": 9.333, "c": 6.455}, "sites": [["Y", "4c", 0.0437, 0.25, 0.1281], ["Y", "8d", 0.1781, 0.0625, 0.6704], ["Fe", "4c", 0.389, 0.25, 0.9631]], "relaxed_in": "r²SCAN", "before_relaxation": {"source": "a calculated one from the Alexandria database", "space_group": "Pnma", "cell": {"a": 7.104, "b": 9.215, "c": 6.31}, "sites": [["Y", "4c", 0.0497, 0.25, 0.1375], ["Y", "8d", 0.1738, 0.067, 0.6721], ["Fe", "4c", 0.389, 0.25, 0.9669]]}}, "values": {"formation_energy_eV_per_atom": 0.127, "energy_above_hull_meV_per_atom": 132, "cohesive_energy_eV_per_atom": 4.13, "band_gap_eV": 0.0, "states_at_fermi_level_per_eV_per_atom": 0.97, "unenhanced_sommerfeld_coefficient_mJ_per_K2_per_mol_of_atoms": 2.3, "density_g_per_cm3": 4.9, "volume_Å3_per_atom": 27.35, "magnetic_order": "antiferromagnetic", "kind_of_order_is_decided_in_this_method": true, "net_moment_μB_per_formula_unit": 0.0, "dimensions_of_bonding": 3, "is_polar": false, "nearest_neighbours_Å": {"Y–Fe": 2.73}, "neighbours": {"Y1": "2 Fe at 2.73 and 2.87 Å (136° apart) and 8 Y at 3.56 to 3.72 Å", "Y2": "3 Fe (1 at 2.87, 1 at 3.00 and 1 at 3.25 Å) and 10 Y at 3.50 to 3.77 Å", "Fe": "8 Y at 2.73 to 3.25 Å"}, "lowest_mixture_of_other_formulas": [{"formula": "Y", "share_of_atoms": 0.685}, {"formula": "Y6Fe23", "space_group": "Fm-3m", "share_of_atoms": 0.315, "formation_energy_eV_per_atom": -0.017, "structure_is_from": "the Materials Project"}], "energy_above_that_mixture_meV_per_atom": 132}, "run_times": {"relaxation_and_ground_state": ["The learned potential PET-OMat, first guess at the structure, which DFT may not use (16 atoms): 10 s on 4 vCPUs (AMD EPYC).", "r²SCAN single point, 2 runs (16 atoms): 19 s (96 k-points, light settings) and 30 s (24 k-points, spin-polarised) on 4 vCPUs (AMD EPYC).", "r²SCAN single point, 19 runs (spin-polarised): from 21 s (16 atoms, 96 k-points, light settings) to 2.1 min (32 atoms, 4×4×4 k-mesh, light settings) on 16 vCPUs (AMD EPYC), summing to 14 min.", "r²SCAN relaxation, 3 runs (spin-polarised): from 61 s (32 atoms, 50 k-points, 6 steps) to 1.7 min (16 atoms, 96 k-points, 13 steps) on 16 vCPUs (AMD EPYC), summing to 3.8 min.", "r²SCAN single point with band energies (16 atoms, 200 k-points, bands at 116 k-points, spin-polarised): 1.8 min on 16 vCPUs (AMD EPYC).", "Together these used 5.4 vCPU-hours."]}}